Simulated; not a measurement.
{"film": "amorphous Sn–Zn oxide (Sn:Zn = 1:2)", "defect": "an oxygen vacancy", "series": "Oxygen vacancies in amorphous Sn–Zn oxide (Sn:Zn = 1:2), from site to site", "method": "Plane-wave PAW DFT in our DFT code, at the one k-point (¼, ¼, ¼) and at the film's own fixed lattice. r²SCAN found the structures, with the middle of a smooth cutoff at 330 eV in the searches and then at 540 eV. HSE06, DD-PBE0 and HISS are single points at those structures, at 510 eV. DD-PBE0 has 1/ε∞ = 0.269 of exact exchange, by the film's calculated ε∞, and HISS is a double range-separated hybrid. An even number of electrons was relaxed without spin, and then tested for a lower magnetic state in r²SCAN, but in the hybrids only at saddles with a narrow gap. \"HSE06, relaxed\" is no single point, but has each structure converged again in HSE06. At each charge DFT relaxed starting structures about the site, and for a full shell that stayed there a learned potential proposed more. The lowest form at the site was taken, which needn't be the lowest in the cell. Where hops were searched, it then settled, step by step, into any lower minimum that it reaches with its electrons kept, either over less than 0.2 eV or, if that minimum is no hop away, by a way no higher than its lowest hop. Values are for the settled form unless they say otherwise. A vacancy lies at that O site of the perfect film which is left over when all O are matched to those by the least movement, so it can move while trapped electrons stay on some of the same metals. An ionised one often settles at another site, and its main level then includes that move. Annealing, which wasn't done, would let an ionised one find lower sites and the glass close up further about it, and so raise its levels. Where no other start held two electrons, some moved metals or an O by 1 to 3 Å to make room for them, and how fast such a form arises is unknown. A formation energy has the Fermi level at the conduction edge, counts O from ½O₂ and H from ½H₂ at rest, and has Kumagai and Oba's correction for a charge's images. A level (q/q′) is the Fermi level at which those charges tie. Levels are counted from the same method's conduction edge in the perfect cell, with its atoms at rest, so a negative one is in the gap and a positive one in the band. That edge is at Γ, from a 2×2×2 mesh. Electrons that spread over more than a quarter of the atoms are the band's, and give no value. Atoms' shares and charges, lengths and harmonic wavenumbers are r²SCAN's. A free energy adds the ideal gas and three modes for each atom that comes or goes, and no other change in the film's vibrations or edges. To see whether the glass itself had relaxed, each full shell's form was undone, with any missing O put back in the best of up to 25 holes. A form one hop away wasn't, and may include such a gain. It's the end of one of the lowest few hops, and others may end lower. A metal counts as bonded to O and to H within 2.6 and 2.35 Å for Sn and 2.5 and 2.25 Å for Zn. A bond to O is broken or made if it passes that by 0.15 Å on both sides. Coordinates are in Å from the O, the vacant site, the H or the middle of two H.", "film's_making": "The film is modelled by 6 cubic and periodic cells of 154 atoms, with no surface and no hydrogen of their own. They're fully oxidised (Sn at +4, Zn at +2), so no cation dopes them, and they have no carriers. A learned potential cooled each from a melt, at 30 K/ps from 1,900 to 700 K, at no pressure. Its cations began mixed at random, and cells so small can't show whether they would separate. 1 more of this film's cells was dropped for beginning to crystallise. r²SCAN relaxed the cells to zero pressure, though a cube keeps a shear stress, mostly of 1 to 2 GPa, and aged them: it put a vacancy (neutral, and +2) or a proton at each O, or a hydride beside each metal atom, relaxed, undid that and relaxed again, and kept forms that were over 0.04 eV lower with no O–O or metal–metal bond. A wider search can still find lower ones. A sputtered or ALD film isn't made so, and its structure may differ.", "known_errors": "A random sample of defects was repeated, across some tens of amorphous oxides of In or Sn with various other cations. At the same structures, 34 r²SCAN levels differed in VASP by 0.03 eV, and 70 formation energies by 0.05 (root mean squares; 2 and 4% of the gap). From each method's conduction edge, 136 levels lay on average 0.53 eV higher in r²SCAN than in the RPA with G₀W₀'s edge, and 0.38 higher in HSE06 (20 and 14% of G₀W₀'s gap). DD-PBE0's and HISS's differed from the RPA's by 2 and 4% of it (root mean squares), though their gaps are 19 and 23% wider. None of those was a one-electron level, or that of a hydroxyl's own search. The following tests are of the same methods in amorphous In–Ga–Zn oxides, and not in this film. At 34 sites r²SCAN's search was repeated with twice the effort and another seed. Of their 60 forms, 49 kept their energy within 0.05 eV. Seven came out lower, by up to 0.4 eV (about 30% of r²SCAN's gap), and four higher, by up to 0.75. Forms in five compositions were relaxed again in cells eight times as large, in r²SCAN at the lower cutoff and with no new search. Some bare vacancies then gave their electrons to the band, and fell by 0.4 to 1.5 eV (30% of r²SCAN's gap or more), so the small cell can hold forms that a film wouldn't. They were all three neutral ones whose filled level lay within 0.3 eV of the conduction edge, three of 13 from there to 0.7, and seven of nine at +1 within 0.6, but none of 13 deeper forms. With electrons kept at the defect, 39 levels moved by 0.05 eV (root mean square; 4% of that gap), and 81 formation energies by 0.06, but 20 others, in which more than five atoms move over 0.5 Å, by 0.18 (15%). Where the ionised vacancy barely stays at its site, how far it settles depends on the search. ", "lab_check": "Nothing that this method gives for defects in this film has been checked against measurements. Against six measured amorphous oxides with Sn or Mg, HSE06's gaps were on average 31% too narrow, and HISS's and DD-PBE0's 12 and 15% off (root mean squares). What follows is of the same method in oxides of In, Ga and Zn alone. We found no measured thermodynamic level or formation energy of this defect in an amorphous film, so those and their trends with composition are unchecked. In crystalline ZnO, each method makes the vacancy deep, with no stable +1 charge, as is observed. Its filled level's depth there was 32% (1.0 eV) less than its absorption peak's energy in HSE06, which misses our bar of 0.8 eV, and 9 to 11% less in DD-PBE0 and HISS. With no bar set, 53 neutral vacancies' filled levels in amorphous InGaZnO₄ were compared with the mean optical depths of states in two sorts of transistor, which were put down to vacancies only by comparison with DFT. On average HSE06's were 17 and 31% too shallow, DD-PBE0's 36 and 13% too deep, and HISS's within 15%. HSE06's gap of amorphous InGaZnO₄ is 21% under measured ones, and DD-PBE0's and HISS's are 8 to 9% over.", "cell": {"atoms": "Sn22 Zn44 O88", "side_Å": 12.42, "film's_density_g/cm³": 5.98}, "site": "cell 6, site 70 (SnZn3), an O that was chosen at random, apart from its cell's others", "that_O_in_the_perfect_film": {"its_metals_(and_how_many_O_each_has)": "Sn at 2.04 Å (6 O), Zn at 2.07 Å (4 O), Zn at 2.07 Å (5 O), Zn at 2.11 Å (5 O)", "Bader_charge_e": -1.31, "electron's_potential_energy_over_the_mean_at_O_eV": 0.38, "atoms_within_3.5_Å_xyz": "O 0.00 0.00 0.00; Sn 0.06 -1.46 1.42; Zn -2.03 0.35 -0.17; Zn 1.85 -0.45 -0.80; Zn 0.13 1.85 -1.02; O 2.03 -1.74 0.77; O -1.57 1.29 -1.92; O 2.31 1.49 -0.63; O -0.54 -2.87 -0.23; O -2.20 1.20 1.56; O 0.06 -0.14 2.98; O -1.99 -1.66 1.58; Zn -0.23 1.70 2.59; O 1.75 -1.94 -2.06; Zn -0.16 -2.56 -2.17; O -3.02 -1.05 -1.11; O -1.10 3.24 -0.26"}, "cell's_gap_eV": {"r²SCAN": 1.21, "HSE06": 2.34, "DD-PBE0": 3.22, "HISS": 3.26, "HSE06, relaxed": 2.4}, "calculated_static_permittivity_in_the_correction": 14.5, "charges": [{"charge": "+2", "starting_structures": "24, of which 4 went to another place or bonding", "film's_change": {"furthest_move": "Zn by 0.83 Å", "move_over_0.5_Å": "2 Zn", "bonds_broken": "2 Zn–O", "bonds_made": "3 Zn–O"}, "atoms_within_3.5_Å_xyz": "Sn 0.00 -1.64 1.55; Zn 0.18 2.11 -1.11; Zn 2.15 -0.52 -0.98; O -1.44 1.15 -1.76; O 1.86 -1.60 0.72; Zn -2.57 0.47 -0.24; O 2.14 1.41 -0.65; O 0.03 -0.12 2.86; O -0.55 -2.82 -0.19; O -2.24 1.14 1.49; O -2.03 -1.68 1.59; Zn -0.13 1.78 2.65; O 1.67 -2.01 -2.06; Zn -0.25 -2.62 -2.17; O -1.11 3.29 -0.28", "formation_energy_eV": {"r²SCAN": 3.17, "HSE06": 3.48, "DD-PBE0": 4.29, "HISS": 4.62, "HSE06, relaxed": 3.56}, "of_which_the_images'_correction_in_r²SCAN_eV": 0.38, "a_lower_form_one_hop_away": {"hop": "the vacancy moves", "barrier_in_r²SCAN_eV": 0.27, "formation_energy_eV": {"r²SCAN": 2.37, "HSE06": 2.68, "DD-PBE0": 3.49, "HISS": 3.83, "HSE06, relaxed": 2.78}}}, {"charge": "+1", "starting_structures": "5, of which 4 gave electrons to the conduction band", "trapped_electrons": {"of_the_highest_filled_level": "Sn with 5 O has 9% (and gains 0.23 e)"}, "film's_change": {"furthest_move": "Zn by 0.51 Å", "move_over_0.5_Å": "1 Zn", "bonds_broken": "1 Zn–O", "bonds_made": "1 Zn–O"}, "trapped_electrons'_Kohn–Sham_level_eV": {"DD-PBE0": -0.69, "HISS": -0.2, "HSE06, relaxed": -0.73}, "formation_energy_eV": {"DD-PBE0": 4.17, "HISS": 4.69, "HSE06, relaxed": 3.65}, "of_which_the_images'_correction_in_r²SCAN_eV": 0.13}, {"charge": "0", "starting_structures": "40", "trapped_electrons": {"of_the_highest_filled_level": "Sn with 4 O has 31% (and gains 1.05 e)"}, "film's_change": {"furthest_move": "O by 0.95 Å", "move_over_0.5_Å": "1 O and 1 Zn", "bonds_broken": "1 Sn–O and 2 Zn–O", "bonds_made": "3 Zn–O"}, "atoms_within_3.5_Å_xyz": "Sn 0.09 -1.43 1.31; Zn 0.18 1.98 -1.04; Zn 2.21 -0.60 -0.92; O -1.47 1.11 -1.69; Zn -2.48 0.38 -0.11; O 2.16 1.36 -0.65; O 2.15 -1.87 0.60; O -0.57 -2.87 -0.27; O -2.30 1.11 1.60; O -2.08 -1.72 1.57; O -1.09 3.24 -0.22; O 1.76 -2.00 -2.17; Zn -0.16 -2.63 -2.20", "trapped_electrons'_Kohn–Sham_level_eV": {"r²SCAN": -0.57, "HSE06": -1.21, "DD-PBE0": -2.01, "HISS": -1.74, "HSE06, relaxed": -1.31}, "formation_energy_eV": {"r²SCAN": 3.61, "HSE06": 3.43, "DD-PBE0": 3.48, "HISS": 3.79, "HSE06, relaxed": 3.43}, "a_lower_form_one_hop_away": {"hop": "the vacancy moves", "barrier_in_r²SCAN_eV": 1.43, "formation_energy_eV": {"r²SCAN": 3.38, "HSE06": 3.26, "DD-PBE0": 3.33, "HISS": 3.76, "HSE06, relaxed": 3.27}}}], "level_(+2/0)_from_the_conduction_edge_eV": {"r²SCAN": 0.22, "HSE06": -0.02, "DD-PBE0": -0.41, "HISS": -0.42, "HSE06, relaxed": -0.06}, "that_level_with_the_lower_forms_one_hop_away_eV": {"r²SCAN": 0.51, "HSE06": 0.29, "DD-PBE0": -0.08, "HISS": -0.03, "HSE06, relaxed": 0.24}, "stable_charge_at_the_conduction_edge,_before_any_hop": {"r²SCAN": "+2", "HSE06": "0", "DD-PBE0": "0", "HISS": "0", "HSE06, relaxed": "0"}, "those_methods_agree_on_it": false, "levels_with_every_charge_at_the_chosen_site_eV": {"(+2/+1)": {"DD-PBE0": -0.12, "HISS": 0.06, "HSE06, relaxed": 0.09}, "(+1/0)": {"DD-PBE0": -0.69, "HISS": -0.9, "HSE06, relaxed": -0.22}}, "correlation_energy_U_there,_the_second_electron's_level_less_the_first's_eV": {"DD-PBE0": -0.57, "HISS": -0.96, "HSE06, relaxed": -0.31}, "notes": ["At charge +1, in r²SCAN and HSE06, the electrons lie in the conduction band, so there is no value.", "At charge +1, in HISS, the highest filled level lies over the conduction edge or within 0.6 eV of it, so in a larger cell the band may take its electrons.", "At charge +1, the program warns of gap_may_close in HSE06.", "In HSE06 and relaxed HSE06, the other charge is the stable one after that hop."], "note_on_the_runs": "A run of rough relaxations has up to four, with the time of all and the steps of the longest.", "run_times": ["rough r²SCAN relaxations of a search, in our DFT code, 24 runs (153 to 154 atoms): 78 to 1,388 s each on 4 vCPUs (AMD EPYC, Intel Xeon).", "relaxations with a learned potential, and not DFT, 2 runs (153 atoms): 6 to 7 s each on one shared H100.", "r²SCAN relaxation and single point, in our DFT code, 6 runs (153 to 154 atoms): 129 to 509 s each on 8 vCPUs (AMD EPYC, Intel Xeon).", "single points in HSE06, DD-PBE0, HISS, with the search for lower states, in our DFT code, 4 runs (153 to 154 atoms): 37 to 68 s each on one H100.", "HSE06 relaxation and single point, in our DFT code, 4 runs (153 to 154 atoms): 20 to 64 s each on one H100.", "the molecule O₂ in each method, in our DFT code (2 atoms): 188 s on 8 vCPUs (Intel Xeon).", "r²SCAN force constants by finite differences, in our DFT code (154 atoms): 1,075 s on 8 vCPUs (Intel Xeon).", "single points in r²SCAN, HSE06, DD-PBE0, HISS, with the search for lower states, in our DFT code (154 atoms): 2,787 s on 32 vCPUs (AMD EPYC).", "single points in HSE06, with the search for lower states, in our DFT code (154 atoms): 1,422 s on 32 vCPUs (AMD EPYC)."]}